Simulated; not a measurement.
{"title": "Dissociative adsorption, on bare monoclinic HfO₂(-111): H₂ dissociates at a bond to H", "sort": "dissociative adsorption", "process": "Steps of this sort occur in chemical vapour and atomic layer deposition. These molecules and this surface are one of many combinations that were calculated for comparison, and need not be a working process.", "equation": "H₂ → H* + H*", "notation": "A star marks what is bound to the surface.", "surface": "bare monoclinic HfO₂(-111)", "molecules": ["H₂, hydrogen"], "series": [{"series": "on several surfaces: H₂ dissociates at a bond to H", "what_changes": "the surface", "here": "bare monoclinic HfO₂(-111)"}, {"series": "on bare monoclinic HfO₂(-111): HY dissociates at a bond to H", "what_changes": "the molecule HY", "here": "H₂"}], "method": {"slab": "The slab was cut from the bulk crystal, with 3 trilayers, of which the lowest is held. Its back is bare and relaxed. The cell has r²SCAN+rVV10's own lattice constants. For this record DFT relaxed all but the 36 held atoms of the slab's 108 (Hf₃₆O₇₂), in a periodic cell of 11.87 by 12.09 Å at 114° (1.31 nm²) that is 22.5 Å high. Any DFT that went into making the slab beforehand, as for its lattice constants, was done in our DFT code, another plane-wave PAW code.", "dft": "Plane-wave PAW DFT in VASP 6.6.1, with a cutoff of 500 eV, the Γ point alone, Gaussian smearing of 0.01 eV and a dipole correction. Each gas is one molecule in a box, at the same cutoff. The PAW datasets are VASP's H_GW, Hf_sv_GW and O_GW_new, whose projectors are applied in real space on slabs. Structures were converged on r²SCAN+rVV10's own forces, to 0.03 eV/Å unless a doubt says otherwise, by our optimiser, in which a learned potential only chooses the next point. Each energy is then a single point from a fresh start, with its total moment held at a whole number. Where a closed shell on a slab had orbitals that polarise easily, or a narrow gap, a start with opposed moments was tried too, and a triplet if that won, if the gap was narrow or, in r²SCAN+rVV10, if one atom had filled and empty levels close together. A molecule with a small gap was tried at other total moments. Other methods began from r²SCAN+rVV10's moments, and on a slab kept an open shell's total. The lowest state is given, and that search can miss a lower one. The values in HSE06-D3(BJ), rev-vdW-DF2 and RPBE are such single points on r²SCAN+rVV10's structures, and not those methods' own minima or saddles. RPBE has no dispersion term, so can put a state that dispersion binds, as it does a large adsorbed molecule, far too high. Short launches in RPBE start each run, seed its spins, and print the charges of r²SCAN+rVV10's orbitals, which they then hold still. Their energies and forces, of which VASP can warn, aren't used.", "search": "Paths were searched with the potential PET-MAD (PET-MAD-S 1.6, learned from r²SCAN without spin), with D3(BJ) added. From 8 choices of reacting atoms it relaxed 192 poses with the bonds half made, tried to climb from 8 of them to saddles, and drove the bonds from 20 other starts, and found 17 paths, repeats included. The choices were of these sorts: with the molecule's H brought to an O atom bonded to two Hf, and its H to a Hf atom bonded to six O, across the bond between those; with the molecule's H brought to an O atom bonded to two Hf, and its H to a Hf atom bonded to six O; with the molecule's H brought to an O atom bonded to three Hf, and its H to a Hf atom bonded to six O, across the bond between those; with the molecule's H brought to an O atom bonded to three Hf, and its H to a Hf atom bonded to six O; with the molecule's H brought to an O atom bonded to four Hf, and its H to a Hf atom bonded to six O; with the molecule's H brought to an O atom bonded to four Hf, and its H to a Hf atom bonded to six O, across the bond between those. A second learned potential made 130 further searches for saddles and relaxed 200 poses of the adsorbed gas. 4 of the lowest paths were then tried in DFT. The record gives one that runs downhill from the gas if there is one, and otherwise the lowest, preferring those without side reactions. Each saddle has a negative curvature in DFT, and was followed down on both sides. A lower path, or another reaction altogether, may exist. Any barrier between the gas and the path's start wasn't searched for in DFT.", "zero_point_terms": "They are harmonic, from the vibrations of 12 atoms at and around the reacting bonds, with all the others held. Each is for r²SCAN+rVV10's own states, and needn't suit a method whose value is between others. DFT's are from central differences of 0.03 Å, which soften the turning of an X–H, so that a free H₂'s or HF's reads up to about 200i cm⁻¹. "}, "known_errors": ["This sort of step missed our check against measurements. Against 2 measured activation energies of water's and methanol's sticking on Si(001), with zero-point terms added, r²SCAN+rVV10 was off by 0.45 eV on average (123% of their mean size), and too low in each. On the same structures the error was 0.27 eV (74%) in HSE06-D3(BJ), 0.33 eV (92%) in rev-vdW-DF2, 0.15 eV (40%) in RPBE. An apparent activation energy of sticking is only a rough measure of the saddle's energy from the gas. No precursor was checked. These checks, and any counts of repeated searches, are from calculations in our DFT code, another code. On our DFT code's structures for 81 cases, VASP's barriers and energies differed from that code's by a mean 0.016 eV in r²SCAN+rVV10 (1.4% of their mean size), by 0.009 eV or less in HSE06-D3(BJ) and RPBE (under 1%), and by 0.031 eV in rev-vdW-DF2 (3%). In the 38 quickest of 64 cases that were repeated whole, r²SCAN+rVV10's values differed by a median 0.013 eV (1%). But three of those searches ended with another path or site, and had values up to fourfold, or 1.5 eV, apart.", "In 97 random steps of this kind, searched with one potential, a second search with twice the tries found a path more than 0.1 eV lower, or one with no barrier, in 16, where barriers averaged 0.9 eV. Three slower ones hadn't ended, and neither search can find a mechanism that wasn't among its routes.", "In our DFT code, a finer k-mesh moved barriers and reaction energies by under 0.01 eV on average (under 1%), and by 0.17 eV at most.", "Energies are electronic ones, extrapolated to no smearing, with no zero-point, thermal or entropy terms and no spin–orbit coupling. They hold for this slab and coverage, and the slab's size wasn't varied for this case."], "reacting_bonds": {"site_and_mechanism": "with the molecule's H brought to an O atom bonded to two Hf, and its H to a Hf atom bonded to six O", "bonds_to_form": ["H110–O107", "H109–Hf93"], "bonds_to_break": ["H110–H109"]}, "outcome": "One saddle was found on the path.", "values": [{"quantity": "barrier", "definition": "The energy of the saddle less that of the path's start.", "eV": {"r²SCAN+rVV10": 0.7, "HSE06-D3(BJ)": 0.72, "rev-vdW-DF2": 0.71, "RPBE": 0.87}, "agreement": "The slab's 3 methods with dispersion span 0.02 eV, or 3% of r²SCAN+rVV10's value.", "zero_point_term_to_add_eV": {"r²SCAN+rVV10": -0.01}}, {"quantity": "saddle's energy from the gas", "definition": "The energy of the saddle less that of the reactants apart. It's negative where the saddle lies below the gas's level.", "eV": {"r²SCAN+rVV10": 0.49, "HSE06-D3(BJ)": 0.51, "rev-vdW-DF2": 0.55, "RPBE": 0.91}, "agreement": "The slab's 3 methods with dispersion agree on the sign, and span 0.06 eV, or 12% of r²SCAN+rVV10's value. RPBE, without dispersion, has the same sign as r²SCAN+rVV10.", "zero_point_term_to_add_eV": {"r²SCAN+rVV10": 0.1}}, {"quantity": "reverse barrier", "definition": "The energy of the saddle less that of the path's end.", "eV": {"r²SCAN+rVV10": 0.31, "HSE06-D3(BJ)": 0.43, "rev-vdW-DF2": 0.23, "RPBE": 0.37}, "agreement": "The slab's 3 methods with dispersion span 0.20 eV, or 65% of r²SCAN+rVV10's value.", "zero_point_term_to_add_eV": {"r²SCAN+rVV10": -0.1}}, {"quantity": "largest rise", "definition": "Each method's own largest rise from one state to a later one, between the reactants and the products, among the states that it calculated. In r²SCAN+rVV10 it's from the path's start to the saddle.", "eV": {"r²SCAN+rVV10": 0.7, "HSE06-D3(BJ)": 0.72, "rev-vdW-DF2": 0.71, "RPBE": 0.91}, "agreement": "The slab's 3 methods with dispersion span 0.02 eV, or 3% of r²SCAN+rVV10's value.", "zero_point_term_to_add_eV": {"r²SCAN+rVV10": -0.01}}, {"quantity": "adsorption energy", "definition": "The energy of the path's start less that of the reactants apart. It's negative where the gas binds, before it reacts. Only places near the reacting sites were searched.", "eV": {"r²SCAN+rVV10": -0.22, "HSE06-D3(BJ)": -0.21, "rev-vdW-DF2": -0.16, "RPBE": 0.04}, "agreement": "The slab's 3 methods with dispersion agree on the sign, and span 0.06 eV, or 27% of r²SCAN+rVV10's value. RPBE, without dispersion, has the opposite sign to r²SCAN+rVV10.", "zero_point_term_to_add_eV": {"r²SCAN+rVV10": 0.1}}, {"quantity": "reaction energy", "definition": "The energy of the path's end less that of the reactants apart. It's negative where the step releases energy. The product is the minimum in which this path ends, and may not be the lowest.", "eV": {"r²SCAN+rVV10": 0.17, "HSE06-D3(BJ)": 0.08, "rev-vdW-DF2": 0.31, "RPBE": 0.54}, "agreement": "The slab's 3 methods with dispersion agree on the sign, and span 0.23 eV, or 135% of r²SCAN+rVV10's value. RPBE, without dispersion, has the same sign as r²SCAN+rVV10.", "zero_point_term_to_add_eV": {"r²SCAN+rVV10": 0.19}}, {"quantity": "reaction energy to the lowest product found", "definition": "The same equation's energy, to the lowest product of a separate search over sites and conformers, which a learned potential proposed and DFT relaxed. No path to that product was calculated. This case's series take this value. Its route or site, before it relaxed: with the molecule's H brought to an O atom bonded to two Hf, and its H to a Hf atom bonded to six O, across the bond between those. In it Hf97 is bonded to H109, O94, O103, O73, O76, O107 and O100; O107 is bonded to H110, Hf83 and Hf97; H109 is bonded to Hf97; H110 is bonded to O107.", "eV": {"r²SCAN+rVV10": 0.1, "HSE06-D3(BJ)": -0.02, "rev-vdW-DF2": 0.28, "RPBE": 0.56}, "agreement": "The slab's 3 methods with dispersion lie on both sides of zero, and span 0.30 eV. RPBE, without dispersion, has the same sign as r²SCAN+rVV10."}], "rate_constants": {"about": "log₁₀ of rates in s⁻¹ over one saddle at one site, by harmonic transition-state theory. Each takes its method's energies, and r²SCAN+rVV10's quantum vibrations of the atoms that the zero-point terms cover, with those under 50 cm⁻¹ raised to that. The spread is that of the methods with dispersion. It isn't the whole error, since tunnelling, other paths, anharmonic motion and the other atoms' entropy are left out. None is given where a barrier is too low for the theory, or from a molecule that the method binds by under 3kT. They haven't been checked against measurements, and aren't rates of growth or etching.", "tables": [{"of": "From the gas over the saddle. It's for a free site and an ideal gas at 1 Torr, and holds while adsorbed molecules mostly desorb again. None is given where they would mostly fill the site.", "rates": [{"celsius": 100, "log10_per_second": {"r²SCAN+rVV10": -3.6, "HSE06-D3(BJ)": -3.9, "rev-vdW-DF2": -4.4, "RPBE": -9.3}, "spread_in_decades": 0.8}, {"celsius": 200, "log10_per_second": {"r²SCAN+rVV10": -2.1, "HSE06-D3(BJ)": -2.4, "rev-vdW-DF2": -2.8, "RPBE": -6.7}, "spread_in_decades": 0.7}, {"celsius": 300, "log10_per_second": {"r²SCAN+rVV10": -1.2, "HSE06-D3(BJ)": -1.4, "rev-vdW-DF2": -1.8, "RPBE": -4.9}, "spread_in_decades": 0.6}, {"celsius": 400, "log10_per_second": {"r²SCAN+rVV10": -0.5, "HSE06-D3(BJ)": -0.7, "rev-vdW-DF2": -1.0, "RPBE": -3.7}, "spread_in_decades": 0.5}]}, {"of": "From the path's start over the saddle. The molecule can desorb instead, so this doesn't rank gases by how readily they react.", "rates": [{"celsius": 100, "log10_per_second": {"r²SCAN+rVV10": 2.5, "HSE06-D3(BJ)": 2.3, "rev-vdW-DF2": null, "RPBE": null}}]}, {"of": "Backwards from the path's end over the saddle.", "rates": [{"celsius": 100, "log10_per_second": {"r²SCAN+rVV10": 9.5, "HSE06-D3(BJ)": 7.8, "rev-vdW-DF2": 10.5, "RPBE": 8.7}, "spread_in_decades": 2.7}, {"celsius": 200, "log10_per_second": {"r²SCAN+rVV10": 10.1, "HSE06-D3(BJ)": 8.8, "rev-vdW-DF2": 10.9, "RPBE": 9.5}, "spread_in_decades": 2.1}, {"celsius": 300, "log10_per_second": {"r²SCAN+rVV10": 10.5, "HSE06-D3(BJ)": 9.4, "rev-vdW-DF2": 11.2, "RPBE": 10.0}, "spread_in_decades": 1.8}, {"celsius": 400, "log10_per_second": {"r²SCAN+rVV10": 10.8, "HSE06-D3(BJ)": 9.9, "rev-vdW-DF2": 11.4, "RPBE": 10.4}, "spread_in_decades": 1.5}]}]}, "notes": ["HSE06-D3(BJ)'s exact exchange is on VASP's coarser grid (PRECFOCK = Fast). "], "states": {"about": "All of these are r²SCAN+rVV10's, unless a key names another method. An atom's number is its place in the cell, and a bonded neighbour is any atom within about 1.3 times the sum of the covalent radii, which at a saddle can be a mere contact. Energies count from the surface before the step, with any arriving gas far away. An imaginary wavenumber is from DFT's curvature along a direction that the optimiser's model gave, so its size is roughly a lower limit. Stiff vibrations are the harmonic ones above 1300 cm⁻¹, of the atoms around the reacting bonds alone. A slab's gap and edges are those of the whole thin slab at its k-points, surface states and underside included, so they aren't the material's own. Where a molecule has no bound empty level, its LUMO is a state of its box. The dipole is the whole cell's, and is positive where its positive end is on top. Bader's charges are from VASP's smooth valence density, in basins that critic2 found, and in tests lay up to 0.23 e from those of our DFT code (about 6% of Si's, and 10% of H's). ", "in_order": [{"state": "the surface before the step", "is": "a minimum", "bonded_neighbours_Å": {"Hf93": "O72 2.00, O105 2.07, O86 2.10, O96 2.15, O81 2.23, O100 2.23", "O107": "Hf97 1.97, Hf83 1.97"}, "bader_charges_e": {"Hf93": 2.63, "O107": -1.21}, "gap_eV": {"r²SCAN+rVV10": 4.52, "HSE06-D3(BJ)": 5.62}, "band_edges_from_the_vacuum_eV": {"r²SCAN+rVV10": {"highest_filled": -6.86, "lowest_empty": -2.34}, "HSE06-D3(BJ)": {"highest_filled": -7.55, "lowest_empty": -1.94}}, "dipole_e_Å": -0.01}, {"state": "the arriving gas", "is": "a molecule of H₂", "lengths_Å": {"H110–H109": 0.74}, "stiff_vibrations_per_cm": [4388], "bonded_neighbours_Å": {"H109": "H110 0.74", "H110": "H109 0.74"}, "bader_charges_e": {"H109": 0.0, "H110": 0.0}, "homo_lumo_gap_eV": {"r²SCAN+rVV10": 10.86, "HSE06-D3(BJ)": 11.46}}, {"state": "the path's start", "is": "a minimum", "energy_eV": -0.22, "lengths_Å": {"H110–O107": 3.18, "H109–Hf93": 2.47, "H110–H109": 0.75}, "stiff_vibrations_per_cm": [4219], "bonded_neighbours_Å": {"Hf93": "O72 2.02, O105 2.08, O86 2.10, O96 2.15, O81 2.23, O100 2.24", "O107": "Hf97 1.97, Hf83 1.97", "H109": "H110 0.75", "H110": "H109 0.75"}, "bader_charges_e": {"Hf93": 2.63, "O107": -1.22, "H109": -0.02, "H110": 0.03, "sum over the atoms from the gas": 0.01}, "gap_eV": {"r²SCAN+rVV10": 4.53, "HSE06-D3(BJ)": 5.63}, "dipole_e_Å": 0.08}, {"state": "the saddle", "is": "a saddle", "energy_eV": 0.49, "lengths_Å": {"H110–O107": 1.25, "H109–Hf93": 2.09, "H110–H109": 1.03}, "angles_deg": {"H109–H110–O107": 175, "H110–H109–Hf93": 108}, "imaginary_wavenumber_per_cm": 939, "stiff_vibrations_per_cm": [1346, 1433, 1497], "bonded_neighbours_Å": {"Hf93": "O105 2.09, O72 2.11, O86 2.12, O96 2.16, O81 2.26, O100 2.28, H109 2.09", "O107": "H110 1.25, Hf97 2.07, Hf83 2.09", "H109": "Hf93 2.09", "H110": "O107 1.25"}, "bader_charges_e": {"Hf93": 2.62, "O107": -1.24, "H109": -0.47, "H110": 0.44, "sum over the atoms from the gas": -0.03}, "gap_eV": {"r²SCAN+rVV10": 4.22, "HSE06-D3(BJ)": 5.15}, "dipole_e_Å": -0.08}, {"state": "the path's end", "is": "a minimum", "energy_eV": 0.17, "lengths_Å": {"H110–O107": 0.97, "H109–Hf93": 1.89, "H110–H109": 2.3}, "stiff_vibrations_per_cm": [1550, 3598], "bonded_neighbours_Å": {"Hf93": "H109 1.89, O105 2.08, O96 2.14, O86 2.14, O72 2.25, O81 2.27, O100 2.35", "O107": "H110 0.97, Hf97 2.14, Hf83 2.19", "H109": "Hf93 1.89", "H110": "O107 0.97"}, "bader_charges_e": {"Hf93": 2.58, "O107": -1.33, "H109": -0.58, "H110": 0.65, "sum over the atoms from the gas": 0.07}, "gap_eV": {"r²SCAN+rVV10": 3.54, "HSE06-D3(BJ)": 4.48}, "dipole_e_Å": -0.15}]}, "structures": {"about": "Positions in Å of the reacting groups and the atoms that hold them, with the vacuum along +z. The slab is periodic in its plane, so two bonded atoms may be printed a cell apart. The minima and saddles are r²SCAN+rVV10's.", "the path's start": "O72 -1.09 6.56 11.65; O81 -3.17 7.36 12.84; Hf83 2.07 9.14 13.34; O86 0.88 7.47 13.61; Hf93 -1.15 6.90 13.63; O96 0.09 5.15 13.83; Hf97 -0.54 10.83 13.86; O100 -1.74 8.98 14.22; O105 -2.34 5.35 14.32; O107 0.98 9.95 14.77; H109 -0.80 6.73 16.08; H110 -0.56 7.44 15.97", "the saddle": "O72 -1.12 6.53 11.66; O81 -3.17 7.38 12.87; Hf83 2.10 9.10 13.23; O86 0.88 7.48 13.23; Hf93 -1.12 6.97 13.72; O96 0.13 5.21 13.91; Hf97 -0.60 10.85 13.81; O100 -1.81 9.09 14.19; O105 -2.32 5.37 14.32; O107 0.81 9.66 14.77; H109 -0.18 7.71 15.43; H110 0.27 8.61 15.18", "the path's end": "O72 -1.09 6.56 11.64; O81 -3.15 7.37 12.92; Hf83 2.13 9.07 13.21; O86 0.89 7.50 13.52; Hf93 -1.14 6.90 13.86; O96 0.08 5.15 13.79; Hf97 -0.64 10.88 13.79; O100 -1.77 9.13 14.24; O105 -2.36 5.29 14.34; O107 0.91 9.86 14.85; H109 -0.61 7.15 15.66; H110 0.58 9.10 15.36"}, "run_times": ["search for the step's paths with the learned potential PET-MAD and D3(BJ) (110 atoms): 3,693 s on 16 vCPUs (AMD EPYC).", "first guesses at the step's saddles with the learned potential PET-MAD and D3(BJ) (110 atoms): 387 s on 16 vCPUs (AMD EPYC).", "searches for saddles and their ends with a learned potential, and not DFT, 3 runs (110 atoms): 7 to 97 s each on one shared H100.", "turning groups about their bonds, with no energies: 2 s on 4 vCPUs (AMD EPYC).", "relaxations with a learned potential, and not DFT, 2 runs (110 atoms): 19 to 65 s each on one shared H100.", "checks of the proposed structures with the learned potential PET-MAD and D3(BJ), 2 runs (110 atoms): 21 to 116 s each on 8 vCPUs (Intel Xeon).", "r²SCAN+rVV10 relaxation in VASP, with the learned potential PET-MAD choosing the steps, 7 runs (108 to 110 atoms): 488 to 614 s each on 32 vCPUs (AMD EPYC, Intel Xeon).", "r²SCAN+rVV10 single point in VASP, after a rough start in RPBE, 10 runs (108 to 110 atoms): 313 to 630 s each on 32 vCPUs (AMD EPYC, Intel Xeon).", "r²SCAN+rVV10 relaxation of a molecule in VASP, with the learned potential PET-MAD choosing the steps (2 atoms): 76 s on 8 vCPUs (AMD EPYC).", "r²SCAN+rVV10 single point of a molecule in VASP, after a rough start in RPBE (2 atoms): 79 s on 8 vCPUs (AMD EPYC).", "r²SCAN+rVV10 search for saddles and their ends in VASP, with the learned potential PET-MAD choosing the steps (110 atoms): 5,329 s on 32 vCPUs (AMD EPYC).", "search for the lowest product with the learned potential PET-MAD and D3(BJ) (110 atoms): 269 s on 16 vCPUs (Intel Xeon).", "rev-vdW-DF2 single point in VASP, after a rough start in RPBE, 5 runs (108 to 110 atoms): 225 to 353 s each on 16 vCPUs (AMD EPYC, Intel Xeon).", "RPBE single point in VASP, after a rough start in RPBE, 5 runs (108 to 110 atoms): 218 to 304 s each on 16 vCPUs (AMD EPYC, Intel Xeon).", "HSE06-D3(BJ) single point in VASP, after a rough start in RPBE, 5 runs (108 to 110 atoms): 1,002 to 2,490 s each on 32 vCPUs (AMD EPYC, Intel Xeon).", "rev-vdW-DF2 single point of a molecule in VASP, after a rough start in RPBE (2 atoms): 25 s on 8 vCPUs (AMD EPYC).", "RPBE single point of a molecule in VASP, after a rough start in RPBE (2 atoms): 20 s on 8 vCPUs (AMD EPYC).", "HSE06-D3(BJ) single point of a molecule in VASP, after a rough start in RPBE (2 atoms): 20 s on 8 vCPUs (AMD EPYC).", "r²SCAN+rVV10 force constants by finite differences in VASP, 4 runs (108 to 110 atoms): 7,552 to 16,430 s each on 32 vCPUs (AMD EPYC, Intel Xeon).", "r²SCAN+rVV10 force constants by finite differences in VASP (2 atoms): 261 s on 8 vCPUs (AMD EPYC)."]}